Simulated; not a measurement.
{"material": "ZnO with Mg on 25% of the cation sites, with the dopants filling whole columns along c, stress-free", "series": ["ZnO with 12 Mg on cation sites, in a cell of 48 formula units, stress-free: the dopants' arrangement changes", "ZnO with n Mg on cation sites, in a cell of 48 formula units, with the dopants filling whole columns along c, stress-free: the number n changes"], "method": "Plane-wave PAW DFT in our DFT code, with static nuclei, in a neutral periodic cell of 48 formula units, Zn36Mg12O48. Structures were searched with the learned potential PET-MAD, which also proposed the steps, and relaxed on r²SCAN+rVV10's forces at the k-point (¼, ¼, ¼). Values in r²SCAN, PBEsol and LDA are each relaxed again in that functional, on its own lattice, and HSE06's are single points on the r²SCAN+rVV10 structures. Energies, gaps and charges are taken on four k-points that include Γ, after a search for lower electronic states, which also tries spin in the main method, and in the others if the gap is narrow. A gap is between the last filled and the first empty level there, a defect's included. The smooth cutoff is centred at 570 eV, or 510 eV in HSE06. The cell's size and c/a are free, and it keeps its hexagonal or cubic shape. Coordinations are Hoppe's effective ones, with their weighted bond lengths. The layered structure is the wurtzite's own cell, relaxed with each column's mean buckling held at zero, so it needn't be a minimum. Rock salt and zinc blende have a quasi-random arrangement of their own. Two cells' levels are lined up by the mean electrostatic potential at their O atoms. There is no vibrational, surface or interface energy.", "known_errors": ["The checks against measurements give mean differences, for r²SCAN+rVV10 unless another method is named. Our marks were set beforehand. A value's is in brackets, and changes between compositions or stresses have to be within 50% of their size, with 80% going the right way.", "The lattice constant a, against AlScN and GaScN films: 0.8% off on 13 values (mark 1%); the changes are 31% off; 9 of 9 go the right way. This met our marks.", "The ratio c/a, against AlScN, AlBN, GaScN and ZnMgO films: 0.9% off on 20 values (mark 1.5%); the changes are 33% off; 12 of 12 go the right way. This met our marks.", "The HSE06 gap, against AlScN, AlBN, AlYN and ZnMgO films: 12% off on 13 values (mark 10%); the changes are 39% off; 7 of 8 go the right way. This missed our marks.", "The dopant's share past which rock salt is lower than wurtzite, against where it first appears in films: 33% off on 4 values (mark 25%). This missed our marks. It's 49% against 35 to 40% in AlScN, 37% against 58% in ZnMgO, and 19% against 30% in AlCrN.", "Other dopants weren't checked, nor the effects of vacancies or strain.", "VASP's r²SCAN+rVV10 differs by 1% on 7 energies (of 339 meV per formula unit on average).", "In undoped crystals, on 33 energies (of 350 meV per formula unit on average), the differences from the RPA are 3% for r²SCAN+rVV10, 5% for r²SCAN, 9% for PBEsol, 6% for LDA and 4% for HSE06.", "A doped cell's stress-free phases are searched twice, the second time harder. So a lower form may remain.", "Another quasi-random arrangement of the dopants changed 36 energies between phases by 5% on average, and 27 meV per formula unit at most."], "energy_over_the_wurtzite_phase_meV_per_formula_unit": {"layered hexagonal (held flat)": {"r²SCAN+rVV10": 61.1, "r²SCAN": 72.9, "PBEsol": 74.5, "LDA": 71.2, "HSE06": 86.9, "methods_agree_on_the_sign": "yes"}, "rock salt": {"r²SCAN+rVV10": 50.0, "r²SCAN": 100.6, "PBEsol": 111.2, "LDA": 92.7, "HSE06": 153.6, "methods_agree_on_the_sign": "yes"}, "zinc blende": {"r²SCAN+rVV10": 24.7, "r²SCAN": 25.2, "PBEsol": 21.2, "LDA": 20.3, "HSE06": 30.0, "methods_agree_on_the_sign": "yes"}}, "lowest_of_these": {"r²SCAN+rVV10": "wurtzite", "r²SCAN": "wurtzite", "PBEsol": "wurtzite", "LDA": "wurtzite", "HSE06": "wurtzite"}, "changes": {"from": "ZnO with Mg on 25% of the cation sites, stress-free", "the wurtzite phase's own energy, in meV per formula unit": {"r²SCAN+rVV10": 0.1, "r²SCAN": 0.1, "PBEsol": 0.0, "LDA": 0.0, "HSE06": 0.3, "methods_agree_on_the_sign": "too close to tell"}, "the layered hexagonal (held flat) phase's energy over the wurtzite phase's, in meV per formula unit": {"r²SCAN+rVV10": 1.4, "r²SCAN": 1.7, "PBEsol": 1.4, "LDA": 1.4, "HSE06": 2.1, "methods_agree_on_the_sign": "too close to tell"}, "the rock salt phase's energy over the wurtzite phase's, in meV per formula unit": {"r²SCAN+rVV10": -0.1, "r²SCAN": -0.2, "PBEsol": 0.0, "LDA": 0.0, "HSE06": -0.3, "methods_agree_on_the_sign": "too close to tell"}, "the zinc blende phase's energy over the wurtzite phase's, in meV per formula unit": {"r²SCAN+rVV10": -0.1, "r²SCAN": -0.1, "PBEsol": 0.0, "LDA": 0.0, "HSE06": -0.2, "methods_agree_on_the_sign": "too close to tell"}, "the wurtzite phase's gap, in eV": {"r²SCAN+rVV10": -0.03, "r²SCAN": -0.03, "PBEsol": -0.02, "LDA": -0.03, "HSE06": -0.03, "methods_agree_on_the_sign": "too close to tell"}, "the wurtzite phase's last filled and first empty levels, in eV": {"HSE06": [0.02, 0.0]}}, "phases": {"wurtzite": {"search": "PET-MAD relaxed 51 starts, of which 51 kept this phase, and r²SCAN+rVV10 refined 2.", "r²SCAN+rVV10": {"a_A": 3.235, "c_A": 5.169, "c_over_a": 1.598, "mean_u": 0.3821, "least_and_most_buckling_of_a_column_A": [0.6, 0.62], "volume_per_cation_site_A3": 23.43, "by_element": {"Zn": {"coordination": 4.0, "bond_A": 1.969, "bader_charge_e": 1.28}, "Mg": {"coordination": 4.0, "bond_A": 1.961, "bader_charge_e": 1.74}, "O": {"coordination": 4.0, "bond_A": 1.967, "bader_charge_e": -1.39}}}, "r²SCAN": {"a_A": 3.244, "c_A": 5.184}, "PBEsol": {"a_A": 3.241, "c_A": 5.189}, "LDA": {"a_A": 3.2, "c_A": 5.128}, "gap_eV": {"r²SCAN+rVV10": 1.8, "r²SCAN": 1.84, "PBEsol": 1.27, "LDA": 1.37, "HSE06": 3.12}}, "layered hexagonal (held flat)": {"r²SCAN+rVV10": {"a_A": 3.439, "c_A": 4.344, "c_over_a": 1.263, "mean_u": 0.5, "least_and_most_buckling_of_a_column_A": [0.0, 0.0], "volume_per_cation_site_A3": 22.25, "by_element": {"Zn": {"coordination": 4.7, "bond_A": 2.037, "bader_charge_e": 1.3}, "Mg": {"coordination": 4.7, "bond_A": 2.03, "bader_charge_e": 1.74}, "O": {"coordination": 4.7, "bond_A": 2.035, "bader_charge_e": -1.42}}}, "r²SCAN": {"a_A": 3.447, "c_A": 4.361}, "PBEsol": {"a_A": 3.443, "c_A": 4.373}, "LDA": {"a_A": 3.403, "c_A": 4.312}, "gap_eV": {"r²SCAN+rVV10": 1.67, "r²SCAN": 1.72, "PBEsol": 1.14, "LDA": 1.26, "HSE06": 2.94}, "last_filled_and_first_empty_levels'_shifts_from_the_wurtzite_phase_eV": {"HSE06": [0.27, 0.09]}}, "rock salt": {"search": "PET-MAD relaxed 51 starts, of which 51 kept this phase, and r²SCAN+rVV10 refined 2.", "r²SCAN+rVV10": {"a_A": 4.24, "volume_per_cation_site_A3": 19.06, "by_element": {"Zn": {"coordination": 6.0, "bond_A": 2.126, "bader_charge_e": 1.33}, "Mg": {"coordination": 6.0, "bond_A": 2.103, "bader_charge_e": 1.75}, "O": {"coordination": 6.0, "bond_A": 2.12, "bader_charge_e": -1.43}}}, "r²SCAN": {"a_A": 4.252}, "PBEsol": {"a_A": 4.252}, "LDA": {"a_A": 4.2}, "gap_eV": {"r²SCAN+rVV10": 2.17, "r²SCAN": 2.16, "PBEsol": 1.44, "LDA": 1.68, "HSE06": 3.37}, "last_filled_and_first_empty_levels'_shifts_from_the_wurtzite_phase_eV": {"HSE06": [0.26, 0.51]}}, "zinc blende": {"search": "PET-MAD relaxed 51 starts, of which 51 kept this phase, and r²SCAN+rVV10 refined 2.", "r²SCAN+rVV10": {"a_A": 4.541, "volume_per_cation_site_A3": 23.4, "by_element": {"Zn": {"coordination": 4.0, "bond_A": 1.969, "bader_charge_e": 1.27}, "Mg": {"coordination": 4.0, "bond_A": 1.958, "bader_charge_e": 1.73}, "O": {"coordination": 4.0, "bond_A": 1.966, "bader_charge_e": -1.39}}}, "r²SCAN": {"a_A": 4.553}, "PBEsol": {"a_A": 4.551}, "LDA": {"a_A": 4.495}, "gap_eV": {"r²SCAN+rVV10": 1.71, "r²SCAN": 1.74, "PBEsol": 1.18, "LDA": 1.28, "HSE06": 3.0}, "last_filled_and_first_empty_levels'_shifts_from_the_wurtzite_phase_eV": {"HSE06": [0.0, -0.11]}}}, "r²SCAN+rVV10_structure_of_the_wurtzite_phase": {"cell_A": [[9.705, 0.0, 0.0], [0.0, 11.207, 0.0], [0.0, 0.0, 10.338]], "fractional_positions": {"Zn": "0.9997 0.9997 0.9990; 0.1665 0.2506 0.9991; 0.9999 0.1671 0.2492; 0.1680 0.4179 0.2499; 0.9997 0.9997 0.4990; 0.1665 0.2506 0.4991; 0.9999 0.1671 0.7492; 0.1680 0.4179 0.7499; 0.9998 0.4994 0.0003; 0.1660 0.7508 0.9997; 0.0005 0.6674 0.2488; 0.1658 0.9172 0.2501; 0.9998 0.4994 0.5003; 0.1660 0.7508 0.4997; 0.0005 0.6674 0.7488; 0.1658 0.9172 0.7501; 0.5001 0.2502 0.0000; 0.3337 0.1665 0.2503; 0.5001 0.2502 0.5000; 0.3337 0.1665 0.7503; 0.4998 0.7503 0.0011; 0.5000 0.9158 0.2500; 0.4998 0.7503 0.5011; 0.5000 0.9158 0.7500; 0.6666 0.9991 0.9990; 0.8331 0.2493 0.0004; 0.6669 0.1653 0.2490; 0.6666 0.9991 0.4990; 0.8331 0.2493 0.5004; 0.6669 0.1653 0.7490; 0.6665 0.4993 0.0027; 0.8334 0.7496 0.0002; 0.8342 0.9164 0.2490; 0.6665 0.4993 0.5027; 0.8334 0.7496 0.5002; 0.8342 0.9164 0.7490", "Mg": "0.3333 0.0004 0.9999; 0.5005 0.4158 0.2505; 0.3333 0.0004 0.4999; 0.5005 0.4158 0.7505; 0.3329 0.5002 0.0018; 0.3321 0.6681 0.2506; 0.3329 0.5002 0.5018; 0.3321 0.6681 0.7506; 0.8338 0.4166 0.2498; 0.8338 0.4166 0.7498; 0.6671 0.6670 0.2496; 0.6671 0.6670 0.7496", "O": "0.9999 0.0006 0.1901; 0.1670 0.2506 0.1907; 0.9999 0.1666 0.4404; 0.1674 0.4174 0.4414; 0.9999 0.0006 0.6901; 0.1670 0.2506 0.6907; 0.9999 0.1666 0.9404; 0.1674 0.4174 0.9414; 0.9999 0.4999 0.1915; 0.1668 0.7507 0.1909; 0.9999 0.6664 0.4405; 0.1673 0.9174 0.4410; 0.9998 0.4999 0.6915; 0.1668 0.7507 0.6909; 0.9999 0.6664 0.9405; 0.1673 0.9174 0.9410; 0.3333 0.9998 0.1902; 0.5004 0.2500 0.1913; 0.3332 0.1663 0.4413; 0.4988 0.4173 0.4413; 0.3333 0.9998 0.6902; 0.5004 0.2500 0.6913; 0.3332 0.1663 0.9413; 0.4988 0.4173 0.9414; 0.3354 0.5014 0.1921; 0.4998 0.7489 0.1924; 0.3328 0.6661 0.4412; 0.4990 0.9168 0.4413; 0.3354 0.5014 0.6921; 0.4998 0.7489 0.6924; 0.3328 0.6661 0.9412; 0.4990 0.9168 0.9413; 0.6668 0.9990 0.1903; 0.8331 0.2505 0.1913; 0.6665 0.1661 0.4405; 0.8330 0.4163 0.4405; 0.6668 0.9990 0.6903; 0.8331 0.2505 0.6913; 0.6665 0.1661 0.9405; 0.8330 0.4163 0.9405; 0.6669 0.4999 0.1938; 0.8330 0.7497 0.1910; 0.6664 0.6662 0.4406; 0.8334 0.9162 0.4401; 0.6669 0.4999 0.6938; 0.8330 0.7497 0.6910; 0.6664 0.6662 0.9406; 0.8334 0.9162 0.9401"}}, "run_times": ["one phase's search with PET-MAD, and its r²SCAN+rVV10 relaxations in our DFT code, 4 runs (96 atoms): 110 to 152 s each on 8 vCPUs (AMD EPYC).", "one phase's search with PET-MAD, and its r²SCAN+rVV10 relaxations in our DFT code, 2 runs (96 atoms): 108 to 127 s each on 4 vCPUs (AMD EPYC).", "one route's r²SCAN+rVV10 relaxations and elastic bands in our DFT code, with starts and steps from PET-MAD (96 atoms): 577 s on 8 vCPUs (Intel Xeon).", "r²SCAN+rVV10 single points in our DFT code, with a search for lower electronic states and Bader charges (96 atoms): 918 s on 8 vCPUs (Intel Xeon).", "the phases, bands and saddle relaxed again in r²SCAN, in our DFT code, with steps from PET-MAD (96 atoms): 840 s on 8 vCPUs (Intel Xeon).", "r²SCAN single points in our DFT code, with a search for lower electronic states (96 atoms): 199 s on 8 vCPUs (Intel Xeon).", "the phases, bands and saddle relaxed again in PBEsol, in our DFT code, with steps from PET-MAD (96 atoms): 1,970 s on 8 vCPUs (Intel Xeon).", "PBEsol single points in our DFT code, with a search for lower electronic states (96 atoms): 249 s on 8 vCPUs (Intel Xeon).", "the phases, bands and saddle relaxed again in LDA, in our DFT code, with steps from PET-MAD (96 atoms): 796 s on 8 vCPUs (Intel Xeon).", "LDA single points in our DFT code, with a search for lower electronic states (96 atoms): 454 s on 8 vCPUs (Intel Xeon).", "HSE06 single points in our DFT code, with a search for lower electronic states (96 atoms): 3,151 s on 16 vCPUs (Intel Xeon)."]}